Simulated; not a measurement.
{"material": "amorphous LaTaO₄ on 4H-SiC", "family": "amorphous insulators on GaN and silicon carbide", "design": {"channel": "4H-SiC", "host": "La", "guest": "Ta", "share": 0.5, "nitrogen": 0}, "what": "one cell of amorphous LaTaO₄", "formula": "La16Ta16O64", "method": "Quenched from the melt with the learned potential PET-MAD, which also gave the vibrations, and relaxed with its cell in r²SCAN (our DFT code). The gap with vibrations is from one snapshot, so its difference from the gap at rest is noisy. A gap is at Γ. It passes over one filled level for every 20 anions, and up to as many empty ones that are spread over fewer than ten atoms. The optical permittivity is from r²SCAN in VASP.", "check_against_measurements": {"summary": "Barriers for holes were compared with 18 photoemission values from three groups, mostly of simple oxides on GaN. A change of insulator within one group's values was 0.63 eV off, against 1.03 eV for predicting no change, but among the metal oxides alone it was hardly better than predicting no change. Barriers for electrons failed the same check (1.6 eV off, no better than no change), and oxynitrides, the interface's own dipole and the other properties are unchecked.", "properties": {"barrier for holes": {"bar": "missed, with an error in a change of 0.63 eV, where 0.5 was allowed and predicting no change gives 1.03", "least_change_taken_as_resolved": "0.65 eV"}}, "failed": {"barrier for electrons": "an error in a change of 1.63 eV, against a bar of 0.50 and 1.60 for predicting no change"}}, "known_limit": "Against 12 measured cases on GaN and SiC, ten of this method's conduction edges were within about 0.8 eV, as often high as low. MgO's was about 3 eV too low, and that of an oxide of Al and Ti 1.5 eV too high. So a change in the barrier for electrons between insulators was no better than predicting none.", "caveats": ["By our own rule, a cell is partly crystallised if its cations' strongest Bragg peak is over half a perfect crystal's. Glassy ones have 0.15 to 0.4 of it, and some lie between.", "The hybrid's gaps of these glasses can miss those of real films by about 2 eV either way. Silica's is 9.9 eV against a measured 8.9 (Afanas'ev and Stesmans, 2000), and MgO's barriers on GaN are 2.3 eV for holes and 0.1 for electrons, against a measured 1.2 and 2.8 (Supardan and colleagues, 2019)."], "quench_ps": 14.1, "partly_crystallised": false, "density_g_cm3": 6.98, "optical_permittivity_zz": 4.107, "gap_ev": {"r2scan": 4.026, "hse06": 5.091, "dielectric_dependent_pbe0": 5.796, "dielectric_dependent_pbe0_with_vibrations": 5.591}, "cations": {"La": {"anions_around": 7.188, "median_bond_angstrom": 2.508}, "Ta": {"anions_around": 5.438, "median_bond_angstrom": 1.939}}, "largest_force_left_ev_angstrom": 0.147, "structure_from_learned_potential": {"lattice_angstrom": [[11.517, 0.0, 0.0], [0.0, 11.517, 0.0], [0.0, 0.0, 11.517]], "sites_fractional": [["Ta", 0.6865, 0.8744, 0.036], ["La", 0.8889, 0.8189, 0.8314], ["O", 0.943, 0.4422, 0.8108], ["La", 0.1068, 0.0604, 0.2765], ["O", 0.1167, 0.1738, 0.882], ["O", 0.0498, 0.7503, 0.9251], ["O", 0.3305, 0.3161, 0.7293], ["La", 0.6581, 0.094, 0.8179], ["O", 0.6256, 0.8204, 0.1749], ["Ta", 0.1247, 0.2888, 0.5032], ["O", 0.7741, 0.6321, 0.842], ["O", 0.5104, 0.2655, 0.026], ["La", 0.5462, 0.6202, 0.8307], ["O", 0.2237, 0.9023, 0.5632], ["O", 0.0906, 0.5532, 0.1885], ["O", 0.8613, 0.0834, 0.4649], ["O", 0.66, 0.453, 0.1816], ["O", 0.1083, 0.2194, 0.6482], ["O", 0.374, 0.7264, 0.8303], ["O", 0.061, 0.2739, 0.3443], ["La", 0.1882, 0.0557, 0.7411], ["O", 0.3883, 0.1139, 0.8663], ["Ta", 0.0592, 0.8214, 0.5817], ["O", 0.0078, 0.9127, 0.4459], ["Ta", 0.418, 0.28, 0.8635], ["O", 0.401, 0.1065, 0.5696], ["Ta", 0.2895, 0.8292, 0.1765], ["O", 0.8204, 0.1491, 0.7204], ["O", 0.7712, 0.5331, 0.58], ["O", 0.6067, 0.811, 0.9125], ["La", 0.4764, 0.2987, 0.5746], ["Ta", 0.6244, 0.5746, 0.5383], ["Ta", 0.5689, 0.4265, 0.0494], ["Ta", 0.3583, 0.3887, 0.3169], ["O", 0.6812, 0.1781, 0.2153], ["O", 0.4678, 0.2682, 0.3321], ["O", 0.261, 0.1457, 0.1377], ["Ta", 0.2005, 0.7284, 0.8526], ["O", 0.5903, 0.9561, 0.6862], ["O", 0.8627, 0.7653, 0.3248], ["O", 0.9274, 0.4775, 0.3345], ["La", 0.9597, 0.5514, 0.5207], ["La", 0.4229, 0.9152, 0.9035], ["Ta", 0.3162, 0.0077, 0.4773], ["O", 0.5527, 0.2601, 0.7657], ["O", 0.5746, 0.7081, 0.4437], ["O", 0.9258, 0.7398, 0.6199], ["La", 0.5598, 0.6364, 0.2467], ["O", 0.1857, 0.1114, 0.4629], ["O", 0.7968, 0.988, 0.9329], ["O", 0.9024, 0.5514, 0.0466], ["O", 0.4629, 0.4447, 0.9063], ["O", 0.8905, 0.3162, 0.1783], ["Ta", 0.0255, 0.3993, 0.2283], ["Ta", 0.157, 0.2162, 0.0336], ["O", 0.935, 0.3181, 0.5297], ["O", 0.685, 0.2546, 0.5247], ["O", 0.7091, 0.9078, 0.4631], ["O", 0.7062, 0.4027, 0.9482], ["O", 0.1253, 0.439, 0.5731], ["O", 0.3198, 0.9807, 0.3157], ["La", 0.1339, 0.3838, 0.7853], ["Ta", 0.8353, 0.5028, 0.9133], ["Ta", 0.5903, 0.8536, 0.5605], ["Ta", 0.83, 0.1998, 0.5685], ["O", 0.6202, 0.7221, 0.6539], ["O", 0.4361, 0.8745, 0.5086], ["O", 0.2748, 0.3228, 0.9582], ["O", 0.1981, 0.5613, 0.8767], ["O", 0.2641, 0.7265, 0.0525], ["O", 0.1609, 0.7238, 0.6948], ["O", 0.5588, 0.5935, 0.0371], ["O", 0.3789, 0.525, 0.4011], ["O", 0.5151, 0.5071, 0.6369], ["O", 0.0319, 0.1324, 0.1059], ["La", 0.9787, 0.7156, 0.1462], ["La", 0.7384, 0.3385, 0.323], ["La", 0.3109, 0.6896, 0.4913], ["O", 0.3586, 0.732, 0.2862], ["O", 0.6018, 0.0241, 0.0258], ["O", 0.8295, 0.7932, 0.0342], ["O", 0.8815, 0.9937, 0.2409], ["O", 0.2835, 0.3196, 0.4613], ["O", 0.4294, 0.4535, 0.1723], ["O", 0.2288, 0.899, 0.8648], ["La", 0.4847, 0.1185, 0.1723], ["La", 0.8277, 0.1383, 0.0943], ["O", 0.1172, 0.6971, 0.4743], ["La", 0.2523, 0.5098, 0.0649], ["O", 0.3903, 0.9305, 0.101], ["Ta", 0.856, 0.9152, 0.3788], ["O", 0.0295, 0.9295, 0.7055], ["O", 0.611, 0.4833, 0.4053], ["O", 0.082, 0.3618, 0.0602], ["O", 0.1333, 0.8672, 0.2036], ["O", 0.2172, 0.3803, 0.2378]]}, "structure_after_r2scan": {"lattice_angstrom": [[11.311, -0.204, 0.409], [-0.204, 11.252, -0.006], [0.409, -0.006, 11.499]], "sites_fractional": [["Ta", 0.6881, 0.9071, 0.0233], ["La", 0.8455, 0.8174, 0.799], ["O", 0.9416, 0.4397, 0.7869], ["La", 0.0831, 0.033, 0.3385], ["O", 0.0788, 0.2132, 0.9439], ["O", 0.0346, 0.8017, 0.8963], ["O", 0.3455, 0.3201, 0.7258], ["La", 0.6967, 0.1804, 0.8742], ["O", 0.6103, 0.8906, 0.1703], ["Ta", 0.1506, 0.2714, 0.5283], ["O", 0.7582, 0.6235, 0.8445], ["O", 0.5205, 0.2663, 0.0106], ["La", 0.5398, 0.6396, 0.8167], ["O", 0.1714, 0.8878, 0.4812], ["O", 0.0636, 0.5675, 0.1997], ["O", 0.8892, 0.0697, 0.4376], ["O", 0.6646, 0.4715, 0.1602], ["O", 0.1312, 0.2012, 0.6799], ["O", 0.3691, 0.7473, 0.8417], ["O", 0.0866, 0.2596, 0.3787], ["La", 0.0843, 0.0443, 0.81], ["O", 0.3197, 0.1499, 0.9368], ["Ta", 0.0496, 0.7864, 0.5702], ["O", 0.945, 0.8431, 0.443], ["Ta", 0.4175, 0.2874, 0.8634], ["O", 0.4688, 0.0517, 0.5036], ["Ta", 0.2825, 0.8397, 0.1635], ["O", 0.8029, 0.1058, 0.7045], ["O", 0.717, 0.5172, 0.6195], ["O", 0.6171, 0.8274, 0.9023], ["La", 0.4865, 0.2523, 0.5641], ["Ta", 0.6087, 0.59, 0.5303], ["Ta", 0.5661, 0.4354, 0.0405], ["Ta", 0.3735, 0.3672, 0.302], ["O", 0.7093, 0.1749, 0.1741], ["O", 0.5071, 0.2746, 0.3349], ["O", 0.3197, 0.2278, 0.1916], ["Ta", 0.1941, 0.7488, 0.8433], ["O", 0.5614, 0.9473, 0.6953], ["O", 0.7868, 0.75, 0.2842], ["O", 0.9219, 0.4506, 0.3846], ["La", 0.9254, 0.5047, 0.5779], ["La", 0.4316, 0.9588, 0.8665], ["Ta", 0.3241, 0.9722, 0.4646], ["O", 0.5237, 0.1844, 0.7721], ["O", 0.5568, 0.7282, 0.4363], ["O", 0.9149, 0.7011, 0.6466], ["La", 0.5792, 0.6603, 0.2427], ["O", 0.2283, 0.1106, 0.4845], ["O", 0.8177, 0.0236, 0.9512], ["O", 0.9287, 0.5634, 0.0158], ["O", 0.52, 0.4312, 0.8654], ["O", 0.9232, 0.3206, 0.2008], ["Ta", 0.0447, 0.4167, 0.2721], ["Ta", 0.2098, 0.2207, 0.0625], ["O", 0.9549, 0.2802, 0.571], ["O", 0.7029, 0.2497, 0.5109], ["O", 0.6836, 0.938, 0.4532], ["O", 0.7319, 0.3801, 0.9553], ["O", 0.1436, 0.43, 0.5933], ["O", 0.3423, 0.9559, 0.3039], ["La", 0.1442, 0.3844, 0.8082], ["Ta", 0.8414, 0.5036, 0.904], ["Ta", 0.5568, 0.8713, 0.5561], ["Ta", 0.8334, 0.1687, 0.557], ["O", 0.6296, 0.7389, 0.6336], ["O", 0.3864, 0.839, 0.5459], ["O", 0.2867, 0.3678, 0.9554], ["O", 0.1818, 0.5811, 0.8817], ["O", 0.2093, 0.7555, 0.0387], ["O", 0.1665, 0.7308, 0.6818], ["O", 0.535, 0.5983, 0.0197], ["O", 0.4322, 0.5146, 0.3565], ["O", 0.4656, 0.5286, 0.5995], ["O", 0.1114, 0.1041, 0.1426], ["La", 0.9805, 0.7439, 0.1139], ["La", 0.7345, 0.3464, 0.3044], ["La", 0.2811, 0.5759, 0.4939], ["O", 0.3587, 0.7067, 0.2115], ["O", 0.5874, 0.0443, 0.9854], ["O", 0.8107, 0.7981, 0.0242], ["O", 0.8992, 0.9672, 0.2284], ["O", 0.3142, 0.327, 0.4727], ["O", 0.4236, 0.4353, 0.1466], ["O", 0.2339, 0.9265, 0.8223], ["La", 0.5083, 0.1044, 0.1751], ["La", 0.9031, 0.1425, 0.1054], ["O", 0.0875, 0.6431, 0.4864], ["La", 0.2542, 0.5469, 0.0821], ["O", 0.3722, 0.9511, 0.0741], ["Ta", 0.8205, 0.8886, 0.3585], ["O", 0.9994, 0.9178, 0.6766], ["O", 0.6638, 0.5243, 0.3882], ["O", 0.1397, 0.3596, 0.1243], ["O", 0.128, 0.8612, 0.2306], ["O", 0.2164, 0.4494, 0.3138]]}, "run_times": ["r²SCAN and HSE06 on the channel's crystal in our DFT code (8 atoms): 8 s on 16 vCPUs (Intel Xeon).", "melt, quench and vibrations of the glass with PET-MAD, 6 runs (96 atoms): 707 to 2,110 s each on 4 vCPUs (AMD EPYC, Intel Xeon).", "r²SCAN relaxation of the glass in our DFT code, 6 runs (96 atoms): 249 to 568 s each on 16 vCPUs (AMD EPYC).", "levels of the glass in our DFT code, once with HSE06 and twice with dielectric-dependent PBE0, 6 runs (96 atoms): 239 to 573 s each on 16 vCPUs (AMD EPYC, Intel Xeon).", "melt and quench of the insulator on the channel with PET-MAD, 10 runs (270 atoms): 1,051 to 1,424 s each on 16 vCPUs (AMD EPYC).", "r²SCAN relaxation of the stack in our DFT code, 10 runs (366 atoms): 294 to 514 s each on 16 vCPUs (AMD EPYC, Intel Xeon)."]}